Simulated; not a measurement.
{"formula": "NaZr2AsTe2", "space_group": "R-3m", "property": "surface energy and work function", "of": {"face": "(0 1 -1 2)", "termination": "Te, with Zr at 0.74 Å beneath it as cut"}, "method": {"name": "r²SCAN+rVV10 on a slab", "program": "dft", "known_error": "In our r²SCAN tests, work functions were 0.2 eV too low on average and up to 0.7 (37 faces of 16 crystals), and five elements' mean surface energies within 21% of measurement; compounds' are untested."}, "notes": ["The surface stress is rough: in our test on one face of a metal, it went from 0.8 to 1.9 N/m with the mesh and the thickness.", "The cut breaks 4.5 Na–Te (3.15 Å), 4.5 Zr–As (2.70 Å), 4.5 Zr–Te (2.96 Å) and 4.5 Zr–Zr (3.62 Å) bonds per nm², for the two new faces together.", "The slab is bare and stoichiometric. A learned potential (PET-OMat) chose its cut and starting positions, from which r²SCAN+rVV10 relaxed it. A reconstruction may have been missed, and no other thickness was tried.", "The values leave out spin–orbit coupling."], "caution": "Some of these results are doubtful; see the notes after them.", "structure": {"cell": {"a": 4.007, "c": 32.237}, "sites": [["Na", "3a", 0, 0, 0], ["Zr", "6c", 0, 0, 0.1235], ["As", "3b", 0, 0, 0.5], ["Te", "6c", 0, 0, 0.2672]], "relaxed_in": "r²SCAN+rVV10", "starting_structure": "a calculated one from the Open Quantum Materials Database", "slab": {"atoms": 30, "thickness_A": 17.0, "surface_cell": {"a": 4.01, "b": 10.99, "gamma": 90.0}}}, "values": {"surface_energy_J_per_m2": 0.73, "work_function_eV": 4.25, "tensile_surface_stress_averaged_over_directions_N_per_m": 0.7, "outer_atoms_move_out_from_slab_middle_A": {"Te": 0.21}}, "ground_state": {"method": "r²SCAN+rVV10", "program": "dft", "energy_above_hull_meV_per_atom": 0, "magnetic_order": "none"}, "notes_on_the_results": {"notes": ["Those differ slightly, which adds to the error of any difference between the runs, and can by itself fail a check."]}, "run_times": {"this_property": ["The learned potential PET-OMat, first guess at the structure, which DFT may not use (6 atoms): 8 s on 4 vCPUs (AMD EPYC).", "The learned potential PET-OMat, screening and relaxations of candidate slabs, 3 runs (at most 112 atoms): from 47 s (1 face) to 3.5 min (13 faces) on 16 vCPUs, summing to 5.2 min.", "r²SCAN+rVV10 relaxation in a fixed cell, 3 runs (cell with vacuum): from 14 s (12 atoms, 54 k-points, 5 steps) to 6.5 min (30 atoms, 36 k-points, 6 steps) on 16 vCPUs, summing to 7.4 min.", "r²SCAN+rVV10 single point (12 atoms, 112 k-points, cell with vacuum): 14 s on 16 vCPUs (AMD EPYC).", "r²SCAN+rVV10 single point, 5 runs: from 14 s (6 atoms, 1,330 k-points) to 94 s (30 atoms, 70 k-points, cell with vacuum) on 16 vCPUs, summing to 4.8 min.", "Together these used 4.7 vCPU-hours.", "These runs were for 3 cuts of its faces together."]}}